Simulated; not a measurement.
{"formula": "BaSn2F10", "space_group": "C2/c", "property": "orbital make-up of the electronic states", "method": {"name": "r²SCAN, with Löwdin's projections of the states", "program": "our DFT code", "known_error": "In our tests on 61 crystals, our DFT code and VASP agreed within 0.05 eV on a centre and 1 point on a share nine times in ten, but another choice of orbitals often changes a share by 10 to 60% of itself, and typically moves a centre by 0.1 eV, or by 0.3 for an early metal's d and 0.7 for a metal's p."}, "notes": ["Our DFT code projects the states on free atoms' orbitals, made orthogonal by Löwdin's method, and our own script averages over energy, so counts and shares are approximate.", "A shell's centre is the mean energy of the middle 80% of its filled states, over all its element's atoms, and its marks are the means around their 10% and 90% points. Its count includes its share of the bonds, so a formally empty shell has one too.", "What a shell has below the lowest energy that is counted, as in the 2s bands of N, O and F, is left out, so its count can be short.", "Energies are from the valence-band top, and states are counted down to −12 eV, or −17 for Ba 5p and Sn 5s. A shell may have gaps between its marks, so its centre is a mean and needn't be a level. Weight in a distant band can pull a mark far out, and the centre too.", "The shares of the highest filled and the lowest empty state are means over any states that are degenerate with them. Those within 0.3 eV can differ, since a flatter band nearby can outweigh that state.", "The rest of the states lies in shells that aren't named, such as most elements' outer s, or in no orbital, as between the atoms. Most metals' empty p shells aren't projected on, so their neighbours' counts and shares take in part of that weight.", "The empty d shell of Ba is projected on for the shares, and not for the counts.", "The d shell of Ba is wide enough to take in part of the neighbours' states, so its weight in the filled states can be too high.", "These states are calculated without spin–orbit coupling, which would split Ba 5p and Sn 5p.", "The remaining notes are on the crystal's structure and ground state.", "The gap of a halide in r²SCAN is typically 25 to 35% too narrow, by our tests."], "caution": "The crystal's structure or ground state is in some doubt; see the notes after the results.", "values": {"filled_shells": {"Ba 5p": {"electrons_per_atom": 6.0, "centre_eV": -8.15, "lower_mark_eV": -8.2, "upper_mark_eV": -7.2}, "Sn 5s": {"electrons_per_atom": 0.5, "centre_eV": -5.33, "lower_mark_eV": -6.1, "upper_mark_eV": -3.9}, "Sn 5p": {"electrons_per_atom": 0.7, "centre_eV": -2.88, "lower_mark_eV": -4.2, "upper_mark_eV": -1.4}, "F 2p": {"electrons_per_atom": 5.6, "centre_eV": -1.32, "lower_mark_eV": -3.5, "upper_mark_eV": -0.2}}, "shares_within_0.3_eV_of_the_valence_band_top_percent": {"F 2p": 99, "the rest": 1}, "shares_within_0.3_eV_of_the_conduction_band_bottom_percent": {"Sn 5s": 47, "F 2p": 21, "Sn 5p": 1, "the rest": 30}, "shares_of_the_highest_filled_state_percent": {"F 2p": 99, "the rest": 1}, "shares_of_the_lowest_empty_state_percent": {"Sn 5s": 44, "F 2p": 19, "Sn 5p": 1, "the rest": 36}}, "structure": {"cell": {"a": 14.155, "b": 5.079, "c": 11.171, "beta": 112.46}, "sites": [["Ba", "4e", 0, -0.0512, 0.25], ["Sn", "8f", 0.176, 0.4766, 0.6155], ["F", "8f", 0.0953, 0.154, 0.5707], ["F", "8f", 0.1195, 0.3533, 0.9488], ["F", "8f", 0.0715, 0.3936, 0.1757], ["F", "8f", 0.1949, 0.1256, 0.3934], ["F", "8f", 0.241, 0.3066, 0.7981]], "relaxed_in": "r²SCAN", "starting_structure": "a calculated one from the Open Quantum Materials Database"}, "ground_state": {"method": "r²SCAN", "program": "our DFT code", "energy_above_hull_meV_per_atom": 2, "magnetic_order": "none"}, "notes_on_the_results": {"notes": ["The highest energy at which Ba 5p holds most of the states is −8.08 eV, and the next band begins 1.90 eV above that.", "The remaining notes are on the crystal's structure and ground state.", "The crystal's relaxation moved far from the starting structure."]}, "run_times": {"this_property": ["Our DFT code, r²SCAN single point with density of states, 2 runs (26 atoms, 6×6×6 k-mesh, 12×12×12 k-mesh for the density of states): 2.2 to 2.3 min each on 16 vCPUs (AMD EPYC).", "Of these, the runs added for the analysis of the shells (methods run: r²SCAN) used 37 vCPU-minutes.", "Of these, the runs added for the analysis of the band edges (methods run: r²SCAN) used 35 vCPU-minutes.", "A calculation may also rest on runs that weren't added for it."]}}